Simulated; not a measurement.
{"series": "Responses to fields and strains: Wurtzites with 8 Y on cation sites, in a cell of 48 formula units, as a film at +1% strain", "what_changes": "the host", "about": "These values are gathered from the members' own records, and the series may have further members that aren't given here. A pair of members is compared in the methods that have both. The methods disagree on it if two put it in opposite orders, each by more than any stated margin, and it's otherwise too close to tell if one is within that margin. Signs are counted likewise. A percentage is null where the mean size is within the margin. Agreement between methods doesn't show that they're right.", "quantities": [{"quantity": "the wurtzite phase's static permittivity along c", "methods_and_checks": [{"for": ["AlN", "Al0.75Sc0.25N", "Al0.67Sc0.33N"], "about": "DFT, for one domain at 0 K, from structures that the learned potential PET-MAD proposed. Each functional has its own relaxations. Against measurements, the static permittivity of stress-free cells in r²SCAN+rVV10 had errors of −35 to +15% (9 values) in AlN and its alloys."}, {"for": ["GaN"], "about": "DFT, for one domain at 0 K, from structures that the learned potential PET-MAD proposed. Each functional has its own relaxations. Against measurements, the static permittivity of stress-free cells in r²SCAN+rVV10 had errors of +0 to +1% (2 values) in GaN."}], "members": [{"member": "AlN", "r²SCAN+rVV10": 11.65, "r²SCAN": 11.69, "PBEsol": 12.5, "LDA": 12.2}, {"member": "GaN", "r²SCAN+rVV10": 12.94, "r²SCAN": 13.04, "PBEsol": 13.74, "LDA": 13.26}, {"member": "Al0.75Sc0.25N", "r²SCAN+rVV10": 15.13, "r²SCAN": 15.14, "PBEsol": 16.43, "LDA": 16.2}, {"member": "Al0.67Sc0.33N", "r²SCAN+rVV10": 17.03, "r²SCAN": 16.85, "PBEsol": 18.89, "LDA": 18.92}], "agreement": {"margin": 0.05, "all methods": {"on_each_member's_sign": {"agree": 4, "disagree": 0}, "on_each_pair's_order": {"agree": 6, "disagree": 0}}, "r²SCAN against r²SCAN+rVV10": {"on_each_member's_sign": {"agree": 4, "disagree": 0}, "on_each_pair's_order": {"agree": 6, "disagree": 0}, "mean_difference": -0.0075, "mean_absolute_difference_as_percent_of_the_mean_size": 0.6, "mean_absolute_difference_in_changes_between_members_as_percent_of_their_mean_size": 4.7}, "PBEsol against r²SCAN+rVV10": {"on_each_member's_sign": {"agree": 4, "disagree": 0}, "on_each_pair's_order": {"agree": 6, "disagree": 0}, "mean_difference": 1.2, "mean_absolute_difference_as_percent_of_the_mean_size": 8.5, "mean_absolute_difference_in_changes_between_members_as_percent_of_their_mean_size": 19.8}, "LDA against r²SCAN+rVV10": {"on_each_member's_sign": {"agree": 4, "disagree": 0}, "on_each_pair's_order": {"agree": 6, "disagree": 0}, "mean_difference": 0.957, "mean_absolute_difference_as_percent_of_the_mean_size": 6.7, "mean_absolute_difference_in_changes_between_members_as_percent_of_their_mean_size": 28.5}}}, {"quantity": "the wurtzite phase's e33, in C/m²", "methods_and_checks": [{"for": ["AlN", "Al0.75Sc0.25N", "Al0.67Sc0.33N"], "about": "DFT, for one domain at 0 K, from structures that the learned potential PET-MAD proposed. Each functional has its own relaxations. Against measurements, the constants e of stress-free cells in r²SCAN+rVV10 had errors of −13 to +24% (14 values) in AlN and its alloys."}, {"for": ["GaN"], "about": "DFT, for one domain at 0 K, from structures that the learned potential PET-MAD proposed. Each functional has its own relaxations. This quantity wasn't checked against measurements in GaN."}], "members": [{"member": "AlN", "r²SCAN+rVV10": 1.97, "r²SCAN": 1.92, "PBEsol": 2.12, "LDA": 2.19}, {"member": "GaN", "r²SCAN+rVV10": 1.56, "r²SCAN": 1.5, "PBEsol": 1.57, "LDA": 1.65}, {"member": "Al0.75Sc0.25N", "r²SCAN+rVV10": 2.8, "r²SCAN": 2.72, "PBEsol": 3.06, "LDA": 3.19}, {"member": "Al0.67Sc0.33N", "r²SCAN+rVV10": 3.24, "r²SCAN": 3.12, "PBEsol": 3.57, "LDA": 3.75}], "agreement": {"margin": 0.015, "all methods": {"on_each_member's_sign": {"agree": 4, "disagree": 0}, "on_each_pair's_order": {"agree": 6, "disagree": 0}}, "r²SCAN against r²SCAN+rVV10": {"on_each_member's_sign": {"agree": 4, "disagree": 0}, "on_each_pair's_order": {"agree": 6, "disagree": 0}, "mean_difference": -0.0775, "mean_absolute_difference_as_percent_of_the_mean_size": 3.2, "mean_absolute_difference_in_changes_between_members_as_percent_of_their_mean_size": 3.9}, "PBEsol against r²SCAN+rVV10": {"on_each_member's_sign": {"agree": 4, "disagree": 0}, "on_each_pair's_order": {"agree": 6, "disagree": 0}, "mean_difference": 0.188, "mean_absolute_difference_as_percent_of_the_mean_size": 7.8, "mean_absolute_difference_in_changes_between_members_as_percent_of_their_mean_size": 18.2}, "LDA against r²SCAN+rVV10": {"on_each_member's_sign": {"agree": 4, "disagree": 0}, "on_each_pair's_order": {"agree": 6, "disagree": 0}, "mean_difference": 0.302, "mean_absolute_difference_as_percent_of_the_mean_size": 12.6, "mean_absolute_difference_in_changes_between_members_as_percent_of_their_mean_size": 24.4}}}, {"quantity": "the wurtzite phase's d33 with its plane clamped, in pm/V", "methods_and_checks": [{"for": ["AlN", "Al0.75Sc0.25N", "Al0.67Sc0.33N"], "about": "DFT, for one domain at 0 K, from structures that the learned potential PET-MAD proposed. Each functional has its own relaxations. Against measurements, the constants d of stress-free cells in r²SCAN+rVV10 had errors of −22 to +28% (9 values) in AlN and its alloys."}, {"for": ["GaN"], "about": "DFT, for one domain at 0 K, from structures that the learned potential PET-MAD proposed. Each functional has its own relaxations. This quantity wasn't checked against measurements in GaN."}], "members": [{"member": "AlN", "r²SCAN+rVV10": 7.2, "r²SCAN": 7.02, "PBEsol": 8.54, "LDA": 8.43}, {"member": "GaN", "r²SCAN+rVV10": 5.82, "r²SCAN": 5.61, "PBEsol": 6.24, "LDA": 6.17}, {"member": "Al0.75Sc0.25N", "r²SCAN+rVV10": 15.52, "r²SCAN": 14.96, "PBEsol": 19.36, "LDA": 19.5}, {"member": "Al0.67Sc0.33N", "r²SCAN+rVV10": 20.75, "r²SCAN": 19.73, "PBEsol": 26.32, "LDA": 26.6}], "agreement": {"margin": 0.05, "all methods": {"on_each_member's_sign": {"agree": 4, "disagree": 0}, "on_each_pair's_order": {"agree": 6, "disagree": 0}}, "r²SCAN against r²SCAN+rVV10": {"on_each_member's_sign": {"agree": 4, "disagree": 0}, "on_each_pair's_order": {"agree": 6, "disagree": 0}, "mean_difference": -0.492, "mean_absolute_difference_as_percent_of_the_mean_size": 4.0, "mean_absolute_difference_in_changes_between_members_as_percent_of_their_mean_size": 5.4}, "PBEsol against r²SCAN+rVV10": {"on_each_member's_sign": {"agree": 4, "disagree": 0}, "on_each_pair's_order": {"agree": 6, "disagree": 0}, "mean_difference": 2.79, "mean_absolute_difference_as_percent_of_the_mean_size": 22.7, "mean_absolute_difference_in_changes_between_members_as_percent_of_their_mean_size": 33.8}, "LDA against r²SCAN+rVV10": {"on_each_member's_sign": {"agree": 4, "disagree": 0}, "on_each_pair's_order": {"agree": 6, "disagree": 0}, "mean_difference": 2.85, "mean_absolute_difference_as_percent_of_the_mean_size": 23.1, "mean_absolute_difference_in_changes_between_members_as_percent_of_their_mean_size": 36.2}}}, {"quantity": "the wurtzite phase's thickness coupling kt², in %", "methods_and_checks": [{"for": ["AlN", "Al0.75Sc0.25N", "Al0.67Sc0.33N"], "about": "DFT, for one domain at 0 K, from structures that the learned potential PET-MAD proposed. Each functional has its own relaxations. Against measurements, the coupling of stress-free cells in r²SCAN+rVV10 had errors of −4 to +94% (7 values) in AlN and its alloys."}, {"for": ["GaN"], "about": "DFT, for one domain at 0 K, from structures that the learned potential PET-MAD proposed. Each functional has its own relaxations. This quantity wasn't checked against measurements in GaN."}], "members": [{"member": "AlN", "r²SCAN+rVV10": 12.1, "r²SCAN": 11.5, "PBEsol": 14.0, "LDA": 14.6}, {"member": "GaN", "r²SCAN+rVV10": 7.4, "r²SCAN": 6.8, "PBEsol": 7.5, "LDA": 8.0}, {"member": "Al0.75Sc0.25N", "r²SCAN+rVV10": 24.5, "r²SCAN": 23.3, "PBEsol": 28.9, "LDA": 30.3}, {"member": "Al0.67Sc0.33N", "r²SCAN+rVV10": 30.9, "r²SCAN": 29.2, "PBEsol": 35.9, "LDA": 37.3}], "agreement": {"margin": 0.15, "all methods": {"on_each_member's_sign": {"agree": 4, "disagree": 0}, "on_each_pair's_order": {"agree": 6, "disagree": 0}}, "r²SCAN against r²SCAN+rVV10": {"on_each_member's_sign": {"agree": 4, "disagree": 0}, "on_each_pair's_order": {"agree": 6, "disagree": 0}, "mean_difference": -1.02, "mean_absolute_difference_as_percent_of_the_mean_size": 5.5, "mean_absolute_difference_in_changes_between_members_as_percent_of_their_mean_size": 4.7}, "PBEsol against r²SCAN+rVV10": {"on_each_member's_sign": {"agree": 4, "disagree": 0}, "on_each_pair's_order": {"agree": 6, "disagree": 0}, "mean_difference": 2.85, "mean_absolute_difference_as_percent_of_the_mean_size": 15.2, "mean_absolute_difference_in_changes_between_members_as_percent_of_their_mean_size": 20.7}, "LDA against r²SCAN+rVV10": {"on_each_member's_sign": {"agree": 4, "disagree": 0}, "on_each_pair's_order": {"agree": 6, "disagree": 0}, "mean_difference": 3.82, "mean_absolute_difference_as_percent_of_the_mean_size": 20.4, "mean_absolute_difference_in_changes_between_members_as_percent_of_their_mean_size": 25.0}}}, {"quantity": "the wurtzite phase's C33, in GPa", "methods_and_checks": [{"for": ["AlN", "Al0.75Sc0.25N", "Al0.67Sc0.33N"], "about": "DFT, for one domain at 0 K, from structures that the learned potential PET-MAD proposed. Each functional has its own relaxations. Against measurements, the stiffness of stress-free cells in r²SCAN+rVV10 had errors of −16 to +14% (19 values) in AlN and its alloys."}, {"for": ["GaN"], "about": "DFT, for one domain at 0 K, from structures that the learned potential PET-MAD proposed. Each functional has its own relaxations. Against measurements, the stiffness of stress-free cells in r²SCAN+rVV10 had errors of −2 to +5% (5 values) in GaN."}], "members": [{"member": "AlN", "r²SCAN+rVV10": 274.0, "r²SCAN": 274.0, "PBEsol": 248.0, "LDA": 260.0}, {"member": "GaN", "r²SCAN+rVV10": 269.0, "r²SCAN": 267.0, "PBEsol": 252.0, "LDA": 268.0}, {"member": "Al0.75Sc0.25N", "r²SCAN+rVV10": 181.0, "r²SCAN": 182.0, "PBEsol": 158.0, "LDA": 164.0}, {"member": "Al0.67Sc0.33N", "r²SCAN+rVV10": 156.0, "r²SCAN": 158.0, "PBEsol": 135.0, "LDA": 141.0}], "agreement": {"margin": 1.5, "all methods": {"on_each_member's_sign": {"agree": 4, "disagree": 0}, "on_each_pair's_order": {"agree": 5, "disagree": 1}}, "r²SCAN against r²SCAN+rVV10": {"on_each_member's_sign": {"agree": 4, "disagree": 0}, "on_each_pair's_order": {"agree": 6, "disagree": 0}, "mean_difference": 0.25, "mean_absolute_difference_as_percent_of_the_mean_size": 0.6, "mean_absolute_difference_in_changes_between_members_as_percent_of_their_mean_size": 2.9}, "PBEsol against r²SCAN+rVV10": {"on_each_member's_sign": {"agree": 4, "disagree": 0}, "on_each_pair's_order": {"agree": 5, "disagree": 1}, "mean_difference": -21.8, "mean_absolute_difference_as_percent_of_the_mean_size": 9.9, "mean_absolute_difference_in_changes_between_members_as_percent_of_their_mean_size": 6.6}, "LDA against r²SCAN+rVV10": {"on_each_member's_sign": {"agree": 4, "disagree": 0}, "on_each_pair's_order": {"agree": 5, "disagree": 1}, "mean_difference": -11.8, "mean_absolute_difference_as_percent_of_the_mean_size": 5.3, "mean_absolute_difference_in_changes_between_members_as_percent_of_their_mean_size": 11.1}}}]}